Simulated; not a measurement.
{"material": "amorphous SiO₂/largely crystalline HfO₂ with an oxide layer of Lu, at 3.6×10¹⁴ cations/cm²", "family": "thinner and thicker dipole layers between amorphous silica and largely crystalline hafnia", "design": {"dopant": "Lu", "codopant": null, "share": 50, "cations": 4}, "added_cations_1e14_per_cm2": {"Lu": 3.63}, "method": "Learned potentials made this structure. NEP89 quenched the two films, and PET-MAD relaxed them, and then, with every mass set to 25 u, melted the middle of the stack at 5000 K, held it at 3200 K for 4.5 ps, cooled it to 1400 K in 9 ps and then to 100 K, and relaxed it. r²SCAN at 500 eV (PAW, Γ point, dipole correction) then relaxed it for up to 12 steps, towards 0.12 eV/Å. Atoms tagged 0 stayed where the potentials put them, and those tagged 2 moved as one body. The undoped stacks' and crystalline oxides' values were calculated beforehand in the DFT code, with the same PAW files. A threshold shift is the vacuum step of a blank, which is the same stack with a layer of HfO₂, less this stack's. The blank's layer has as many cations as this one. What HSE06 adds to the blank is taken from a blank with eight. No cell was tested for whether bonds still join the silica to the hafnia.", "check_against_measurements": "At this dose the method failed its check. With La, Al and Y, mean shifts from the blank were 0.165 V off, where predicting no shift gives 0.166, though the three came out in the measured order. From the stack with no layer, which wasn't the check's zero, they were 0.05 V off. The measured values were interpolated or scaled from other doses, and the other elements and quantities are unchecked at this one. No measured shift was compared for Lu.", "limits": "There is no silicon channel, gate metal or fixed charge, and the layer was put at the interface by hand. The potentials have no explicit long-range electrostatics. PET-MAD's energies favour large dipoles more than r²SCAN's do, so it probably exaggerates differences between layers. The slab's free faces can set its gap. The melt's height is fixed by an assumed volume for each oxide, which the added thickness mostly repeats.", "note": "This is one small glass. Its step scatters from glass to glass by 0.6 to 1.2 V, depending on the layer, so only the mean of many is a prediction. A state's shares are as the DFT code divides it among the atoms, and another division would give other shares.", "zero_of_the_shifts": "The blank only adds HfO₂ to HfO₂, which should shift nothing, yet its vacuum step lies 0.21 ± 0.05 V from that of the stack with no layer, for an unknown cause. So the zero of these shifts is unsure by about that much, and those from the blank were mostly more negative than the measured ones. This layer's mean shift is negative from the blank and positive from the stack with no layer, so the calculation doesn't show which way it moves a threshold.", "threshold_shift_of_all_cells_V": {"mean": -0.047, "standard_error": 0.087, "cells": 128, "mean_from_the_stack_with_no_layer": 0.166}, "r2SCAN": {"vacuum_step_hafnia_less_silica_eV": -0.717, "slab_gap_eV": 4.206, "highest_filled_state_shares": {"Si": 0.0, "O": 0.93, "Hf": 0.07, "Lu": 0.0}, "lowest_empty_state_shares": {"Si": 0.01, "O": 0.46, "Hf": 0.52, "Lu": 0.01}, "threshold_shift_V": -0.685, "largest_force_left_eV_per_angstrom": 0.115, "dopants": {"Lu": {"effective_coordination_number": 4.9, "oxygen_bond_angstrom": 2.179, "share_of_its_oxygens_on_Si": 0.44, "share_of_its_oxygens_on_Hf": 0.69}}, "Si_O_Si_bridges": 42, "oxygens_on_one_Si": 12, "O_O_bonds": 0}, "structure_from_the_learned_potentials": {"cell_angstrom": [10.5, 10.5, 28.0], "elements": "Si O O Si Si Si Si O O Si Si O Si O O O O O O Si O O Si O O O O Si O Si O Si O O O O O O Si O O O Si O Si O Si Si O Si O Si Si O O Si O O O O O O O Si O Si O O O O O O O O O Hf Hf Hf O O O Hf O Hf O Hf O Hf Hf Hf O O O Hf O O Hf Hf O O Hf Hf O O O Hf O O Hf O O Hf O O O O O Hf Hf O O Hf O O Hf O O Hf Hf O O O O O O O O O O O Hf O O O O Lu O O O O O Lu Lu Lu", "tags": "0001100000110101011101100110010111110111010011111000110111100100101010101212122222122221221121121121212111221112112121221122122221112112112111221111111111", "positions_angstrom": [[0.76, 0.581, 6.006], [4.452, 4.374, 8.172], [8.65, 3.185, 6.895], [4.207, 3.588, 12.3], [10.119, 4.584, 10.594], [4.683, 7.5, 6.706], [5.706, 1.906, 6.099], [0.191, 9.733, 6.713], [2.17, 0.05, 5.354], [8.631, 1.666, 6.306], [6.225, 7.142, 10.779], [4.611, 6.9, 10.519], [9.533, 9.768, 7.856], [7.469, 5.058, 18.793], [4.379, 6.017, 6.093], [0.372, 3.304, 11.279], [1.183, 1.844, 6.932], [1.53, 1.002, 11.116], [8.795, 4.72, 11.478], [9.851, 1.234, 14.743], [5.341, 3.475, 5.834], [5.717, 10.166, 9.415], [8.296, 5.693, 12.618], [3.704, 10.429, 7.609], [3.813, 7.754, 8.062], [6.107, 8.599, 11.479], [0.35, 6.041, 10.718], [9.352, 4.511, 7.499], [2.787, 3.875, 6.196], [0.334, 1.779, 11.893], [4.206, 8.718, 5.715], [0.701, 1.688, 17.633], [10.345, 10.017, 9.214], [7.421, 3.417, 16.716], [8.502, 2.04, 14.396], [10.427, 6.668, 16.764], [7.197, 1.58, 5.556], [8.065, 9.667, 10.318], [3.293, 4.262, 9.297], [6.859, 6.286, 12.01], [8.646, 0.603, 7.549], [3.987, 3.957, 10.718], [1.56, 3.396, 7.143], [2.054, 3.38, 8.688], [3.344, 7.15, 9.49], [1.406, 5.158, 15.148], [0.911, 7.487, 11.218], [3.122, 0.967, 11.154], [2.198, 7.999, 10.288], [7.62, 7.162, 7.854], [9.89, 1.242, 5.313], [4.726, 0.668, 8.639], [6.567, 10.022, 10.805], [3.492, 2.073, 12.345], [8.622, 8.436, 7.851], [9.604, 9.95, 10.645], [7.075, 6.93, 9.405], [3.802, 1.405, 9.75], [5.711, 1.699, 15.232], [9.582, 4.357, 9.095], [0.354, 4.46, 6.864], [10.298, 8.658, 11.336], [4.675, 0.869, 5.379], [4.265, 4.461, 6.548], [9.578, 0.861, 11.434], [3.661, 10.243, 5.984], [2.628, 5.733, 9.312], [8.454, 5.859, 7.27], [1.55, 7.375, 12.689], [5.608, 1.663, 7.716], [6.443, 0.647, 11.89], [6.298, 7.531, 6.967], [2.126, 5.442, 18.962], [6.45, 1.639, 22.685], [5.028, 6.911, 16.963], [5.012, 1.638, 21.159], [5.866, 1.524, 17.337], [10.267, 5.133, 21.155], [6.124, 10.387, 20.872], [8.894, 5.132, 22.623], [3.598, 6.893, 20.679], [10.262, 1.637, 21.156], [2.661, 7.506, 14.995], [5.009, 8.639, 21.164], [3.596, 10.391, 20.676], [7.597, 10.386, 22.257], [8.856, 3.378, 20.671], [3.605, 6.873, 18.52], [7.6, 6.886, 22.257], [7.6, 3.383, 22.255], [10.022, 4.858, 18.64], [4.005, 9.761, 14.306], [3.638, 8.643, 22.637], [1.101, 5.069, 17.234], [7.614, 0.598, 16.974], [8.85, 6.888, 20.672], [3.401, 10.17, 18.563], [8.215, 9.457, 16.37], [1.198, 8.638, 22.684], [1.632, 0.442, 17.98], [2.347, 6.888, 22.261], [8.377, 3.182, 18.601], [6.133, 3.386, 20.864], [4.62, 8.587, 19.17], [5.59, 4.91, 15.258], [3.452, 3.601, 18.583], [0.883, 3.385, 20.864], [6.455, 5.134, 22.684], [8.832, 6.535, 18.137], [4.225, 1.595, 18.905], [3.44, 4.654, 13.2], [2.349, 3.385, 22.258], [5.64, 3.18, 12.936], [2.851, 8.445, 17.442], [0.876, 6.887, 20.871], [9.594, 10.125, 15.005], [0.874, 10.389, 20.87], [6.053, 5.076, 17.313], [2.345, 10.389, 22.261], [8.89, 8.638, 22.627], [4.83, 7.136, 14.076], [4.377, 8.615, 15.893], [3.64, 1.638, 22.633], [3.605, 3.384, 20.675], [3.538, 5.626, 14.939], [6.125, 6.888, 20.873], [1.203, 5.135, 22.684], [10.261, 8.638, 21.157], [5.016, 5.135, 21.16], [10.052, 1.908, 18.778], [1.667, 3.044, 17.652], [8.77, 8.507, 18.024], [8.846, 10.388, 20.67], [4.804, 5.183, 19.044], [4.914, 3.339, 17.28], [6.45, 8.637, 22.687], [0.028, 1.769, 16.151], [7.655, 6.286, 16.562], [1.197, 1.641, 22.685], [6.934, 1.992, 18.993], [6.923, 3.215, 14.682], [3.197, 5.177, 16.916], [3.644, 5.136, 22.629], [8.89, 1.632, 22.63], [9.132, 6.85, 13.379], [0.528, 6.97, 14.638], [3.725, 10.117, 11.725], [4.703, 10.328, 17.034], [6.577, 8.726, 15.488], [7.811, 4.851, 13.89], [0.405, 1.623, 13.509], [3.52, 8.299, 12.852], [6.796, 6.715, 14.66], [5.053, 0.871, 13.404]]}, "structure_after_r2SCAN": {"cell_angstrom": [10.5, 10.5, 28.0], "elements": "Si O O Si Si Si Si O O Si Si O Si O O O O O O Si O O Si O O O O Si O Si O Si O O O O O O Si O O O Si O Si O Si Si O Si O Si Si O O Si O O O O O O O Si O Si O O O O O O O O O Hf Hf Hf O O O Hf O Hf O Hf O Hf Hf Hf O O O Hf O O Hf Hf O O Hf Hf O O O Hf O O Hf O O Hf O O O O O Hf Hf O O Hf O O Hf O O Hf Hf O O O O O O O O O O O Hf O O O O Lu O O O O O Lu Lu Lu", "tags": "0001100000110101011101100110010111110111010011111000110111100100101010101212122222122221221121121121212111221112112121221122122221112112112111221111111111", "positions_angstrom": [[0.76, 0.581, 6.006], [4.452, 4.374, 8.172], [8.65, 3.185, 6.895], [4.116, 3.672, 12.295], [10.076, 4.597, 10.605], [4.683, 7.5, 6.706], [5.706, 1.906, 6.099], [0.191, 9.733, 6.713], [2.17, 0.05, 5.354], [8.631, 1.666, 6.306], [6.174, 7.136, 10.742], [4.589, 6.844, 10.457], [9.533, 9.768, 7.856], [7.186, 5.291, 18.744], [4.379, 6.017, 6.093], [0.282, 3.298, 11.285], [1.183, 1.844, 6.932], [1.496, 1.036, 11.138], [8.781, 4.827, 11.51], [9.651, 1.358, 14.716], [5.341, 3.475, 5.834], [5.707, 10.165, 9.405], [8.226, 5.794, 12.631], [3.704, 10.429, 7.609], [3.813, 7.754, 8.062], [6.038, 8.591, 11.441], [0.374, 6.015, 10.677], [9.352, 4.511, 7.499], [2.787, 3.875, 6.196], [0.263, 1.78, 11.895], [4.206, 8.718, 5.715], [0.423, 1.887, 17.603], [10.33, 10.03, 9.213], [7.222, 3.645, 16.664], [8.314, 2.162, 14.323], [10.17, 6.872, 16.708], [7.197, 1.58, 5.556], [8.029, 9.624, 10.314], [3.27, 4.292, 9.274], [6.77, 6.288, 11.99], [8.646, 0.603, 7.549], [3.921, 4.042, 10.716], [1.56, 3.396, 7.143], [2.054, 3.38, 8.688], [3.32, 7.14, 9.468], [1.18, 5.384, 15.075], [0.881, 7.462, 11.187], [3.092, 1.032, 11.112], [2.198, 7.99, 10.304], [7.62, 7.162, 7.854], [9.89, 1.242, 5.313], [4.726, 0.668, 8.639], [6.538, 10.012, 10.803], [3.462, 2.128, 12.309], [8.622, 8.436, 7.851], [9.564, 9.926, 10.628], [7.07, 6.926, 9.398], [3.792, 1.46, 9.711], [5.524, 1.892, 15.198], [9.582, 4.357, 9.095], [0.354, 4.46, 6.864], [10.256, 8.615, 11.272], [4.675, 0.869, 5.379], [4.265, 4.461, 6.548], [9.541, 0.825, 11.424], [3.661, 10.243, 5.984], [2.58, 5.751, 9.213], [8.454, 5.859, 7.27], [1.462, 7.386, 12.678], [5.608, 1.663, 7.716], [6.442, 0.644, 11.883], [6.298, 7.531, 6.967], [1.825, 5.698, 18.858], [6.108, 1.871, 22.618], [4.74, 7.093, 16.876], [4.67, 1.87, 21.093], [5.617, 1.713, 17.288], [9.925, 5.366, 21.088], [5.782, 10.619, 20.806], [8.552, 5.364, 22.557], [3.256, 7.126, 20.613], [9.92, 1.87, 21.09], [2.483, 7.708, 14.971], [4.667, 8.871, 21.098], [3.254, 10.623, 20.61], [7.255, 10.618, 22.191], [8.514, 3.61, 20.605], [3.314, 7.094, 18.453], [7.258, 7.118, 22.191], [7.258, 3.615, 22.189], [9.738, 5.06, 18.567], [3.835, 9.93, 14.23], [3.296, 8.875, 22.57], [0.83, 5.258, 17.164], [7.364, 0.77, 16.925], [8.508, 7.12, 20.606], [3.118, 10.387, 18.499], [7.974, 9.63, 16.347], [0.856, 8.87, 22.618], [1.341, 0.63, 17.93], [2.005, 7.12, 22.195], [8.106, 3.412, 18.552], [5.791, 3.618, 20.797], [4.333, 8.807, 19.098], [5.408, 5.095, 15.188], [3.201, 3.803, 18.499], [0.541, 3.618, 20.798], [6.113, 5.366, 22.618], [8.572, 6.754, 18.099], [3.944, 1.814, 18.84], [3.298, 4.687, 13.21], [2.007, 3.618, 22.192], [5.575, 3.309, 12.883], [2.579, 8.667, 17.38], [0.534, 7.12, 20.805], [9.385, 10.256, 15.0], [0.532, 10.621, 20.804], [5.802, 5.296, 17.253], [2.003, 10.621, 22.194], [8.548, 8.87, 22.561], [4.633, 7.264, 13.988], [4.151, 8.821, 15.853], [3.298, 1.87, 22.567], [3.263, 3.616, 20.609], [3.327, 5.787, 14.886], [5.783, 7.121, 20.807], [0.861, 5.367, 22.618], [9.919, 8.871, 21.09], [4.674, 5.367, 21.094], [9.77, 2.115, 18.734], [1.39, 3.24, 17.626], [8.541, 8.723, 18.014], [8.504, 10.621, 20.604], [4.51, 5.407, 18.968], [4.692, 3.545, 17.219], [6.108, 8.869, 22.621], [-0.228, 1.957, 16.116], [7.387, 6.553, 16.523], [0.855, 1.873, 22.619], [6.658, 2.227, 18.931], [6.775, 3.391, 14.664], [2.943, 5.322, 16.841], [3.302, 5.369, 22.563], [8.548, 1.865, 22.564], [8.974, 7.042, 13.333], [0.344, 7.22, 14.625], [3.733, 10.182, 11.626], [4.431, 10.54, 16.976], [6.339, 8.924, 15.414], [7.756, 5.0, 13.935], [0.266, 1.661, 13.515], [3.366, 8.44, 12.801], [6.608, 6.897, 14.567], [5.04, 0.949, 13.379]]}, "run_times": ["melt and quench of 2 cells with the learned potential PET-MAD, 64 runs (154 atoms): 1,735 to 4,875 s each on 4 vCPUs (AMD EPYC, Intel Xeon).", "r²SCAN relaxation, 128 runs (154 atoms): 93 to 988 s each on 16 vCPUs (AMD EPYC, Intel Xeon).", "HSE06 single point, 4 runs (154 atoms): 385 to 633 s each on 16 vCPUs (AMD EPYC, Intel Xeon)."]}